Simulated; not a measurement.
{"formula": "MgAl2O4", "space_group": "Fd-3m", "property": "point defect", "of": {"defect": "Mg vacancy"}, "method": {"name": "HSE06 supercell at one k-point, with the atoms relaxed from where r²SCAN left them after a search in PBEsol, and corrected for its size, with r²SCAN's changes of energy in a larger supercell of 182 atoms", "program": "VASP 6.6.1, with our DFT code for the band gap and the permittivities, and pydefect 0.10.1 for the correction", "known_error": "This sort of defect wasn't checked systematically, but donors' levels deeper than 0.1 eV were 0.3 eV from measured ones on average, and anion vacancies' 0.5 eV; it binds localised holes less deeply than our study in r²SCAN, by up to 2 eV in the widest gaps; those tests had no larger supercell and no relaxation in the hybrid."}, "notes": ["VASP then relaxed the perfect cell and eight of the defect's structures in HSE06, on the same lattice. The perfect cell's atoms hardly moved. The valence-band top is the perfect cell's highest level, moved by r²SCAN's step from its k-point to the true top, and the gap of 7.2 eV is HSE06's by our DFT code.", "At a charge of 0 or above, the vacancy's holes can bond the anions around it in many ways. So further starting structures brought those anions together, or moved one towards the empty site. The most promising new structures, if any, were also relaxed in r²SCAN, and count where it finds them clearly lower. A still lower one isn't ruled out.", "Each charge's spin was chosen at a k-point that splits degenerate levels, and in PBEsol unless another came close there, so a higher one may be the true one. Only the nearest neighbours are listed, so longer bonds may be left out.", "The remaining notes are on the crystal's structure and ground state.", "The gap in r²SCAN is typically 20 to 30% too narrow, by our tests."], "caution": "Some of these results are doubtful; see the notes after them.", "structure": {"origin_choice": 2, "cell": {"a": 8.085}, "sites": [["Mg", "8a", 0.125, 0.125, 0.125], ["Al", "16d", 0.5, 0.5, 0.5], ["O", "32e", 0.2636, 0.2636, 0.2636]], "relaxed_in": "r²SCAN", "starting_structure": "a measured one from the Crystallography Open Database"}, "values": {"host_band_gap_eV": 7.18, "stable_charges": null, "transition_levels": [{"charges": "+4/+2", "above_valence_band_eV": null, "below_conduction_band_eV": null}, {"charges": "+2/-1", "above_valence_band_eV": null, "below_conduction_band_eV": null}, {"charges": "-1/-2", "above_valence_band_eV": 1.91, "below_conduction_band_eV": 5.27}], "capture_of_a_carrier": {"charge_before": -1, "captures": "electron", "zero_phonon_line_eV": 5.27, "relaxation_energy_eV": 1.32, "mean_phonon_energy_meV": 79, "huang_rhys_factor": 16.6, "classical_barrier_to_nonradiative_capture_eV": 2.96, "emission_peak_if_radiative_eV": 3.95, "emission_width_at_300_K_eV": 0.8}}, "ground_state": {"method": "r²SCAN", "program": "our DFT code", "energy_above_hull_meV_per_atom": 0, "magnetic_order": "none"}, "notes_on_the_results": {"notes": ["Charges from +4 to −2 were calculated, in a supercell of 84 atoms whose images lie 9.9 Å apart. There, at one mean-value k-point, away from Γ, VASP relaxed 47 defect structures with PBEsol, and then, with r²SCAN, the best at each charge that the defect held. A relaxation stops, often at its first step in the second functional, once it is predicted to gain under 4 meV more in the first or 8 meV in the second, and that gain is counted. One that runs out of steps may have up to 50 meV left. The size correction (after Kumagai and Oba) uses a static permittivity of 7.9.", "With r²SCAN, VASP also relaxed the states that are stable or nearly so in a larger supercell, of 182 atoms whose images lie 12.8 Å apart, and corrected them likewise. That changed their energies by +0.14 eV at +4, +0.04 eV at +2, +0.07 eV at +1, +0.09 eV at −1 and −0.01 eV at −2. HSE06 wasn't run in that cell, and its energies at those charges are given the same changes.", "As the Fermi level rises through the gap, the defect's charge seems to go from +4 to +2, then −1, then −2. (+4/+2) isn't settled: at a charge of +3, no state was found that holds its electron, but with a calculated band mass of 0.4 free-electron masses that would be bound too tightly for a hydrogen-like model. Whatever that state's energy, the charges +4 and +2 cross 0.72 eV above the valence-band top and 6.46 eV below the conduction-band bottom. The charge of +2 may not be stable at all, since the state at a charge of +3 may lie lower. (+2/−1) isn't settled: at a charge of 0, a further hole may well be held like the one before it, but this method can't show by how much. Whatever that state's energy, the charges +1 and −1 cross 1.45 eV above the valence-band top and 5.72 eV below the conduction-band bottom, so the acceptor level is at least that deep. The charge of +2 may not be stable at all, since the state at a charge of 0 may lie lower. (−1/−2) lies 1.91 eV above the valence-band top and 5.27 eV below the conduction-band bottom.", "Counting from the valence-band top, the study from r²SCAN's energies, in the same gap, has (+4/+2) unsettled at 0.45 eV; (+2/−1) unsettled at 1.24 eV; (−1/−2) at 2.92 eV. That study's energy at a charge of −1 isn't plain r²SCAN's, whose self-interaction tends to spread a carrier. The trapped hole's energy is taken from its orbital, as calculated in the same structure without that carrier. Not all of that study's levels are settled.", "At a charge of −2, one Mg atom nearby moves 1.7 Å, to lie between two empty sites, and then has 6 O at 2.10 Å. At a charge of −1, with one unpaired electron and 76% of the atoms' spin on one O, one Mg atom nearby moves 1.7 Å, to lie between two empty sites, and then has 6 O at 2.07 to 2.13 Å. At a charge of +2, with two unpaired electrons and 67% of the atoms' spin on two O, one O atom nearby moves 2.0 Å, into the empty site, and then has 1 O at 1.35 Å. At a charge of +4, one O atom nearby moves 1.7 Å, into the empty site, and then has 2 O at 1.35 to 1.44 Å, while one other O atom moves 1.7 Å towards the site, and 4 atoms have between them formed 3 O–O bonds of 1.35 to 1.44 Å.", "At a charge of 0 and −1 the run of a structure that isn't among the stable ones in r²SCAN didn't finish soundly, and is left out.", "The defect's own relaxation in HSE06 gained 0.04 eV at +4, 0.04 eV at +2, 0.09 eV at +1, 0.01 eV at −1 and 0.01 eV at −2. With self-interaction taken out, the study in r²SCAN traps a hole 2.92 eV from the valence-band top, at a charge of −1. Methods can differ by half an eV or more on such a carrier, even on one structure.", "At a charge of −1 the defect can capture an electron from the conduction-band bottom, which frees 5.27 eV. The atoms then move, by 1.4 amu^½ Å in mass-weighted distance, and give 1.32 eV to phonons, so the emission peaks at 3.95 eV. Of that relaxation, 0.30 eV is the correction for the cell's size, mostly for the ions' polarisation beyond it. The motion and its forces are only those within the cell. By the forces that set off that motion, the phonons' mean energy is 79 meV, and so the Huang–Rhys factor is 17. That makes the band 0.76 eV wide at half its height in the cold, and 0.80 eV at 300 K. The two states' parabolas cross 3.0 eV up, which is the classical barrier to capture without light. Any error in HSE06's gap passes into these energies. Stiff modes rule the phonons' mean energy, so the Huang–Rhys factor is a lower bound. In our one test, HSE06 put the emission of C in GaN 0.6 eV too low.", "These further numbers aren't settled. A state at a charge of +3 isn't counted, since a carrier is held only weakly or loosely, and a distortion that wasn't calculated might trap it. If it is counted, then by HSE06's own states, at +4, +3, +2, +1, −1 and −2, (+4/+3) lies 0.50 eV above the valence-band top, (+3/+2) lies 0.94 eV above the valence-band top and (+2/−1) lies 1.49 eV above the valence-band top.", "HSE06 often makes so wide a gap too narrow, by a few tenths of an eV or, in the widest, by over 2 eV, so levels may lie further from one edge or both than is given, and one just inside the true gap may be missed."]}, "run_times": {"this_property": ["Our DFT code, r²SCAN single point (14 atoms, 4×4×4 k-mesh): 5 s on 4 vCPUs (AMD EPYC).", "Our DFT code, HSE06 single point with band energies (14 atoms, 4×4×4 k-mesh, bands at 1 k-point): 14 s on 16 vCPUs (AMD EPYC).", "Our DFT code, r²SCAN single point with band energies (14 atoms, 5×5×5 k-mesh, bands at 4 k-points): 4 s on 4 vCPUs (AMD EPYC).", "Our DFT code, r²SCAN DFPT Γ-point phonons, permittivity and Born charges with their ground state (14 atoms, 4×4×4 k-mesh, further k-points of its own for the field's response): 30 s on 4 vCPUs (AMD EPYC).", "pydefect, finite-size charge corrections, 67 runs: 1 to 4 s each on 4 vCPUs (AMD EPYC), summing to 2.8 min.", "Its runs, timed or not, include those on the perfect crystal, and the semilocal search for the defect's structures."]}}